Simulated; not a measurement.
{"formula": "K2AuBi", "space_group": "Cmcm", "property": "effective masses", "method": {"name": "r²SCAN+rVV10 without spin–orbit coupling or phonons, as the bare bands' conductivity masses, averaged over each edge's carriers at 300 K", "program": "The DFT code and BoltzTraP2 26.3.1", "known_error": "Without spin–orbit coupling, masses in compounds of Tl, Pb, Bi, Po or At can be far off, and in our tests on two lead chalcogenides were about four times the measured ones or more."}, "notes": ["A carrier's mass is the harmonic mean over directions.", "The distance to the next band is the least at one k-point, among the states within 0.1 eV of the edge.", "Spin–orbit coupling on its heavy atoms can change the masses markedly.", "Coordinates of k are in the reciprocal axes of the conventional cell.", "The remaining notes are on the crystal's structure and ground state.", "With spin–orbit coupling a gap in r²SCAN+rVV10 is usually too narrow, so it needn't be nearer the real one than the gap without."], "caution": "The crystal's structure or ground state is in some doubt; see the notes after the results.", "values": {"electron_mass_mₑ": 0.36, "electron_masses_by_direction_mₑ": {"along c": 0.18, "along a": 0.64, "along b": 0.89}, "electron_density_of_states_mass_mₑ": 0.47, "effective_density_of_conduction_states_at_300_K_per_cm3": 8.1e+18, "conduction_bottom_at": "Γ", "distance_to_the_next_conduction_band_eV": 0.17, "hole_mass_mₑ": 1.5, "hole_masses_by_direction_mₑ": {"along c": 1.1, "along b": 1.4, "along a": 2.1}, "hole_density_of_states_mass_mₑ": 1.5, "effective_density_of_valence_states_at_300_K_per_cm3": 4.4e+19, "valence_top_at": "zone-boundary point k = (1, 0, 0)", "distance_to_the_next_valence_band_eV": 0.45}, "structure": {"cell": {"a": 10.576, "b": 7.872, "c": 6.583}, "sites": [["K", "8g", 0.1702, 0.3214, 0.25], ["Au", "4a", 0, 0, 0], ["Bi", "4c", 0, 0.721, 0.25]], "relaxed_in": "r²SCAN+rVV10", "starting_structure": "a calculated one from the Materials Project"}, "ground_state": {"method": "r²SCAN+rVV10", "program": "dft", "energy_above_hull_meV_per_atom": 0, "magnetic_order": "none"}, "notes_on_the_results": {"notes": ["The remaining notes are on the crystal's structure and ground state.", "Spin–orbit coupling narrows the gap in r²SCAN+rVV10 little, if at all. In our tests on such compounds of Pb, Bi or Po, that gap was typically 20 to 30% narrower than HSE06's, which may itself be too wide."]}, "run_times": {"this_property": ["r²SCAN+rVV10 single point with band energies (8 atoms, 36 k-points, bands at 42 k-points): 11 s on 4 vCPUs (AMD EPYC).", "r²SCAN+rVV10 single point with band energies, 5 runs (8 atoms, 36 k-points): from 10 s (bands at 254 k-points) to 14 s (bands at 320 k-points) on 16 vCPUs (AMD EPYC), summing to 61 s.", "BoltzTraP2, band interpolation and Boltzmann transport (8 atoms, 6 bands, 765 irreducible k-points): 17 s on 4 vCPUs (AMD EPYC).", "Together these used 18 vCPU-minutes."]}}